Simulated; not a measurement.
{"guest": "Ti", "face": "NbSi₂(10-12)", "about": "Ti in place of Si, from the face inwards. That bears on whether it gathers at the face of a growing film of NbSi2, or is buried in it. The face was cut from the crystal with a = 4.81, c = 6.61 Å, with Si outermost.", "method": "Plane-wave PAW DFT in VASP 6.6.1, with its usual datasets at 450 eV. rev-vdW-DF2 made the structures, from the proposals of the learned potential PET-MAD. RPBE, BEEF-vdW and r²SCAN+rVV10 are single points on those, with all lengths scaled to each one's own lattice. The face is an ideal one, in a small cell with no other defect, and energies are electronic unless they say otherwise. The slab is Nb24Si52, 10.2 Å thick with its lowest 24 atoms held, in a cell of 1.02 nm² by 23.9 Å. Its k-mesh is 2×2 shifted for structures and 4×3 shifted for energies, which are extrapolated from a Gaussian smearing of 0.2 eV, and have a dipole correction. The slab's runs have no spin, and each state was tested for a magnet from one start in rev-vdW-DF2. As the clean slab relaxed, an atom moved by 0.39 Å from the ideal cut. Against rev-vdW-DF2's, lengths are +0.5% in RPBE, +0.0% in BEEF-vdW, -0.4% in r²SCAN+rVV10. The guest is counted from solid Ti, and the atom that it replaces from solid Si, which needn't be in equilibrium with this compound.", "search": "One Si atom was replaced in each of 4 of its planes. At each site, PET-MAD relaxed 32 starts up to 1.5 Å off the site, and DFT the lowest one or two that stayed within 2.4 Å of it and left the other atoms on theirs. Any structure in which whole planes of the film had slid was set aside, even if lower, since these values are for the unfaulted film. The guest may be lower between the atoms, on top of the face, or where a neighbour has filled the site, none of which is sought here, and nor is any barrier.", "known_errors": ["Our check against measurements, mostly quoted ones, had only lone atoms in pure metals, with no halogen and only two on a lattice site. It added the interstitials' zero-point energies. For the deepest H's energy against the enthalpy of solution in the bulk, in 14 cases (H), rev-vdW-DF2 was off by a mean 0.11 eV (24% of their mean size), and by 21% in the changes between them, which met our mark. The first figure is 42% in RPBE, 52% in BEEF-vdW and 23% in r²SCAN+rVV10. For the face's state against the deepest, beside the enthalpy of segregation, in 15 cases (C, S, Si and H), rev-vdW-DF2 was off by a mean 0.29 eV (23% of their mean size), and by 56% in the changes between them, which missed our mark. The first figure is 25% in RPBE, 25% in BEEF-vdW and 30% in r²SCAN+rVV10. Those on a lattice site were off by 0.70 eV (50%) and 0.75 eV (79%), against measurements that we had marked beforehand as weak.", "In random samples, the differences between a case's states and tops moved by a mean 0.01 eV (1% of their mean size) and at most 0.10 eV, in 174 cases, with two more k-points each way in rev-vdW-DF2. Lone atoms' formation energies then moved by a mean 0.01 eV (1% of their mean size) and at most 0.14 eV, in 171 cases. The Bader charges' grid wasn't tested.", "Our DFT code, a second code with its own datasets, differed on the energies between states and tops by a mean 0.02 eV (1% of their mean size) and at most 0.14 eV, in 122 cases, and in r²SCAN+rVV10 by a mean 0.02 eV (1% of their mean size) and at most 0.15 eV, in 122 cases. It didn't repeat the formation energies.", "On lattice sites, a larger slab moved those differences in rev-vdW-DF2 by a mean 0.11 eV (13% of their mean size) and at most 0.53 eV, in 18 cases, and the formation energies by a mean 0.09 eV (5% of their mean size) and at most 0.59 eV, in 20 cases.", "Between the atoms, a larger slab moved those differences in rev-vdW-DF2 by a mean 0.08 eV (4% of their mean size) and at most 0.37 eV, in 9 cases, and the formation energies by a mean 0.05 eV (4% of their mean size) and at most 0.20 eV, in 9 cases.", "With three times the starts, on the same potential, 1 of 119 states and 1 of 15 tops were new or over 0.05 eV lower."], "sites": [{"site_under_the_outermost_atoms_Å": 0.0, "the_guest_lies": "in the site", "formation_energy_eV": {"rev-vdW-DF2": 1.19, "RPBE": 1.19, "BEEF-vdW": 1.16, "r²SCAN+rVV10": 1.3, "range": "0.14 eV, 12% of their mean size", "signs": "agree"}, "energy_over_that_at_4.1_Å_eV": {"rev-vdW-DF2": 0.22, "RPBE": 0.2, "BEEF-vdW": 0.16, "r²SCAN+rVV10": 0.34, "range": "0.18 eV, 78% of their mean size", "signs": "agree"}, "in_rev-vdW-DF2": {"move_off_the_site_Å": 0.67, "height_over_the_clean_face's_outermost_atoms_Å": 0.28, "nearest_neighbours_Å": {"Si": [2.5, 2.7, 2.94], "Nb": [2.63, 2.73]}, "bader_charge_e": 0.73, "largest_move_of_a_film_atom_Å": 0.16, "it_and_its_neighbours_Å": "Ti 0.00 0.00 0.28; Si -0.84 -0.47 -2.03; Nb 1.56 -1.51 -1.21; Si -0.80 -2.51 -0.32; Nb -2.08 1.42 -0.78; Si 0.33 2.46 -1.30"}}, {"site_under_the_outermost_atoms_Å": 0.4, "the_guest_lies": "in the site", "formation_energy_eV": {"rev-vdW-DF2": 1.0, "RPBE": 0.96, "BEEF-vdW": 0.94, "r²SCAN+rVV10": 1.0, "range": "0.06 eV, 6% of their mean size", "signs": "agree"}, "energy_over_that_at_4.1_Å_eV": {"rev-vdW-DF2": 0.03, "RPBE": -0.03, "BEEF-vdW": -0.06, "r²SCAN+rVV10": 0.04, "range": "0.10 eV, of values near zero", "signs": "differ"}, "in_rev-vdW-DF2": {"move_off_the_site_Å": 0.27, "height_over_the_clean_face's_outermost_atoms_Å": -0.16, "nearest_neighbours_Å": {"Si": [2.62, 2.63, 2.95, 3.07], "Nb": [2.69, 2.89, 2.93]}, "bader_charge_e": 0.82, "largest_move_of_a_film_atom_Å": 0.37, "it_and_its_neighbours_Å": "Ti 0.00 0.00 -0.16; Si 1.00 -1.00 -2.37; Si -0.16 1.90 -1.96; Nb 2.29 0.92 -1.24; Nb -1.41 -2.10 -1.56; Nb -2.57 0.92 -1.21; Si 1.00 -2.74 -0.54; Si 1.05 2.88 0.02"}}, {"site_under_the_outermost_atoms_Å": 1.9, "the_guest_lies": "in the site", "formation_energy_eV": {"rev-vdW-DF2": 0.98, "RPBE": 1.03, "BEEF-vdW": 1.02, "r²SCAN+rVV10": 1.0, "range": "0.05 eV, 5% of their mean size", "signs": "agree"}, "energy_over_that_at_4.1_Å_eV": {"rev-vdW-DF2": 0.01, "RPBE": 0.04, "BEEF-vdW": 0.02, "r²SCAN+rVV10": 0.04, "range": "0.03 eV, of values near zero", "signs": "too near zero to tell"}, "in_rev-vdW-DF2": {"move_off_the_site_Å": 0.19, "height_over_the_clean_face's_outermost_atoms_Å": -2.01, "nearest_neighbours_Å": {"Si": [2.62, 2.63, 2.63, 2.74, 2.74, 3.18], "Nb": [2.63, 2.7, 2.79, 2.8, 2.82]}, "bader_charge_e": 0.98, "largest_move_of_a_film_atom_Å": 0.14, "it_and_its_neighbours_Å": "Ti 0.00 0.00 -2.01; Si 1.22 0.98 0.09; Nb -1.20 1.88 -0.62; Si 0.01 -2.09 -0.41; Si -1.14 -2.01 -3.27; Nb 1.26 -0.95 -4.21; Si -2.38 1.07 -2.84; Si 2.37 1.06 -2.89; Nb -2.40 -1.16 -1.16; Nb 0.02 2.19 -3.75; Nb 2.43 -1.10 -1.11; Si -1.20 0.18 -4.94"}}, {"site_under_the_outermost_atoms_Å": 4.1, "the_guest_lies": "in the site", "formation_energy_eV": {"rev-vdW-DF2": 0.97, "RPBE": 0.99, "BEEF-vdW": 1.0, "r²SCAN+rVV10": 0.96, "range": "0.04 eV, 4% of their mean size", "signs": "agree"}, "in_rev-vdW-DF2": {"move_off_the_site_Å": 0.16, "height_over_the_clean_face's_outermost_atoms_Å": -4.03, "nearest_neighbours_Å": {"Si": [2.64, 2.65, 2.68, 2.76, 2.77, 3.18, 3.19], "Nb": [2.7, 2.73, 2.77, 2.8, 2.87]}, "bader_charge_e": 1.03, "largest_move_of_a_film_atom_Å": 0.21, "it_and_its_neighbours_Å": "Ti 0.00 0.00 -4.03; Si 0.10 2.51 -3.21; Si 1.26 -1.82 -5.49; Si -0.02 -2.10 -2.38; Nb 0.04 0.36 -1.35; Nb -1.17 -0.81 -6.36; Si -2.37 1.08 -4.96; Si 2.37 1.09 -4.96; Nb -2.43 -1.06 -3.22; Nb 2.46 -1.08 -3.27; Nb 0.05 2.23 -5.84; Si -2.29 1.40 -2.34; Si -1.13 -2.93 -4.55"}}], "run_times": ["rev-vdW-DF2 single points on a crystal at several volumes in VASP, 3 runs (2 to 9 atoms): 395 to 774 s each on 16 vCPUs (AMD EPYC).", "RPBE single points on a crystal at several volumes in VASP, 3 runs (2 to 9 atoms): 23 to 153 s each on 16 vCPUs (AMD EPYC).", "BEEF-vdW single points on a crystal at several volumes in VASP, 3 runs (2 to 9 atoms): 395 to 795 s each on 16 vCPUs (AMD EPYC).", "r²SCAN+rVV10 single points on a crystal at several volumes in VASP, 3 runs (2 to 9 atoms): 160 to 637 s each on 16 vCPUs (AMD EPYC).", "a search with the learned potential PET-MAD, 5 runs (76 atoms): 61 to 90 s each on 16 vCPUs (AMD EPYC).", "rev-vdW-DF2 relaxation of a slab in VASP, with the learned potential PET-MAD choosing the steps, 9 runs (76 atoms): 799 to 3,206 s each on 16 vCPUs (AMD EPYC, Intel Xeon).", "rev-vdW-DF2 single point on a slab in VASP, with Bader's charges by critic2, 6 runs (76 atoms): 550 to 4,852 s each on 16 vCPUs (AMD EPYC, Intel Xeon).", "RPBE, BEEF-vdW and r²SCAN+rVV10 single points on a slab in VASP, 5 runs (76 atoms): 5,394 to 19,264 s each on 16 vCPUs (AMD EPYC).", "rev-vdW-DF2 test for spin in VASP, 5 runs (76 atoms): 903 to 6,672 s each on 16 vCPUs (AMD EPYC, Intel Xeon)."]}